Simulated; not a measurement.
{"formula": "Ba4NiTa10O30", "space_group": "C2", "property": "electric field gradients and quadrupole couplings", "method": {"name": "r²SCAN+U (U = 2.4 eV on Ni)", "program": "our DFT code", "known_error": "In our tests on 74 crystals, none a known magnet or with a U, 83 quadrupole couplings lay typically 10% from the measured ones, but small ones can be far off, and in four salts with nearly degenerate d orbitals Fe's Mössbauer splittings were mostly 1.6 to 3 times too large."}, "notes": ["The gradients are for atoms at rest. Vzz is the tensor's principal value of largest size. A coupling is the size of eQVzz/h, for the isotope's tabulated quadrupole moment Q (Stone, IAEA, INDC(NDS)-0833, 2021). A site's number counts its element's sites in the structure's order.", "Spin–orbit coupling is left out, which can move the gradients at and beside Ta. In our tests it moved some heavy elements' by next to nothing, and Bi's in Bi₂Se₃ by over half.", "The gradient at Ni is less sure than the known error says. In our repeats of gradients over 0.3 × 10²¹ V/m² that passed our other checks, our DFT code's and VASP's sizes differed by over a quarter at 17 of 48 sites of Ni and 12 of 44 of Ir, against 4% of all others.", "The gradients are those of the magnetic state, whose order, uneven filling of the orbitals or slight distortion can give a site a gradient or an asymmetry that the structure's symmetry forbids. Where it makes a site's atoms differ, the largest is given. An NQR line leaves out the hyperfine field of that order, which would split it.", "The remaining notes are on the crystal's structure and ground state.", "In our tests on oxides of divalent Mn or Ni, the gap in r²SCAN with a U was mostly too narrow, by up to 1.8 eV.", "r²SCAN+U can choose the wrong magnetic order, or give one to a crystal that really has none.", "With a U, an order of the d orbitals can distort a crystal far more than it really does."], "caution": "Some of these results are doubtful; see the notes after them.", "structure": {"cell": {"a": 12.816, "b": 15.197, "c": 7.797, "beta": 127.18}, "sites": [["Ba", "2a", 0, 0, 0], ["Ba", "2a", 0, 0.4093, 0], ["Ba", "2b", 0, 0.0133, 0.5], ["Ba", "2b", 0, 0.4195, 0.5], ["Ni", "2a", 0, 0.7372, 0], ["Ta", "4c", 0.0001, 0.2085, 0.7493], ["Ta", "4c", 0.1821, 0.5868, 0.9352], ["Ta", "4c", 0.1846, 0.5848, 0.4365], ["Ta", "4c", 0.1865, 0.8383, 0.9361], ["Ta", "4c", 0.1868, 0.8367, 0.4401], ["O", "2a", 0, 0.2267, 0], ["O", "2b", 0, 0.1895, 0.5], ["O", "4c", 0.0002, 0.8742, 0.2852], ["O", "4c", 0.0006, 0.537, 0.2355], ["O", "4c", 0.1279, 0.1114, 0.3583], ["O", "4c", 0.1293, 0.3022, 0.4068], ["O", "4c", 0.1296, 0.7067, 0.9201], ["O", "4c", 0.1324, 0.1141, 0.9029], ["O", "4c", 0.1321, 0.301, 0.8519], ["O", "4c", 0.1388, 0.8377, 0.142], ["O", "4c", 0.1406, 0.7051, 0.3596], ["O", "4c", 0.1648, 0.5797, 0.666], ["O", "4c", 0.1991, 0.5616, 0.1987], ["O", "4c", 0.2053, 0.8311, 0.707], ["O", "4c", 0.2462, 0.9555, 0.0164], ["O", "4c", 0.2469, 0.9547, 0.4784]], "relaxed_in": "r²SCAN+U (U = 2.4 eV on Ni)", "starting_structure": "a calculated one from the Materials Project"}, "values": {"sites": {"Ba1": {"Vzz_1e21_V_per_m2": -9.08, "asymmetry": 0.2, "isotope": "137Ba", "quadrupole_coupling_size_MHz": 51.8, "highest_NQR_line_MHz": 26.1}, "Ba2": {"Vzz_1e21_V_per_m2": -15.2, "asymmetry": 0.46, "isotope": "137Ba", "quadrupole_coupling_size_MHz": 86.7, "highest_NQR_line_MHz": 44.9}, "Ba3": {"Vzz_1e21_V_per_m2": -16.0, "asymmetry": 0.5, "isotope": "137Ba", "quadrupole_coupling_size_MHz": 91.2, "highest_NQR_line_MHz": 47.4}, "Ba4": {"Vzz_1e21_V_per_m2": -9.08, "asymmetry": 0.72, "isotope": "137Ba", "quadrupole_coupling_size_MHz": 51.8, "highest_NQR_line_MHz": 28.0}, "Ni": {"Vzz_1e21_V_per_m2": 5.53, "asymmetry": 0.66, "isotope": "61Ni", "quadrupole_coupling_size_MHz": 21.7, "highest_NQR_line_MHz": 11.6}, "Ta1": {"Vzz_1e21_V_per_m2": 7.87, "asymmetry": 0.62, "isotope": "181Ta", "quadrupole_coupling_size_MHz": 603, "highest_NQR_line_MHz": 124}, "Ta2": {"Vzz_1e21_V_per_m2": 15.0, "asymmetry": 0.41, "isotope": "181Ta", "quadrupole_coupling_size_MHz": 1150, "highest_NQR_line_MHz": 242}, "Ta3": {"Vzz_1e21_V_per_m2": -6.98, "asymmetry": 0.72, "isotope": "181Ta", "quadrupole_coupling_size_MHz": 535, "highest_NQR_line_MHz": 108}, "Ta4": {"Vzz_1e21_V_per_m2": 8.22, "asymmetry": 0.9, "isotope": "181Ta", "quadrupole_coupling_size_MHz": 630, "highest_NQR_line_MHz": 123}, "Ta5": {"Vzz_1e21_V_per_m2": -6.79, "asymmetry": 0.54, "isotope": "181Ta", "quadrupole_coupling_size_MHz": 521, "highest_NQR_line_MHz": 108}, "O1": {"Vzz_1e21_V_per_m2": -1.45, "asymmetry": 0.92, "Vzz_axis": "at 90° to its shortest bond (to Ta)", "isotope": "17O", "quadrupole_coupling_size_MHz": 0.898, "highest_NQR_line_MHz": 0.24}, "O2": {"Vzz_1e21_V_per_m2": 1.84, "asymmetry": 0.69, "Vzz_axis": "along c (towards a neighbouring Ta)", "isotope": "17O", "quadrupole_coupling_size_MHz": 1.14, "highest_NQR_line_MHz": 0.316}, "O3": {"Vzz_1e21_V_per_m2": -2.68, "asymmetry": 0.38, "Vzz_axis": "along c", "isotope": "17O", "quadrupole_coupling_size_MHz": 1.66, "highest_NQR_line_MHz": 0.485}, "O4": {"Vzz_1e21_V_per_m2": -3.01, "asymmetry": 0.77, "Vzz_axis": "at 84° to its shortest bond (to Ta)", "isotope": "17O", "quadrupole_coupling_size_MHz": 1.86, "highest_NQR_line_MHz": 0.511}, "O5": {"Vzz_1e21_V_per_m2": 1.62, "asymmetry": 0.3, "Vzz_axis": "at 12° to its shortest bond (to Ta)", "isotope": "17O", "quadrupole_coupling_size_MHz": 1.0, "highest_NQR_line_MHz": 0.296}, "O6": {"Vzz_1e21_V_per_m2": 1.35, "asymmetry": 0.43, "Vzz_axis": "at 31° to its shortest bond (to Ta)", "isotope": "17O", "quadrupole_coupling_size_MHz": 0.835, "highest_NQR_line_MHz": 0.242}, "O7": {"Vzz_1e21_V_per_m2": -3.41, "asymmetry": 0.35, "Vzz_axis": "at 86° to its shortest bond (to Ta)", "isotope": "17O", "quadrupole_coupling_size_MHz": 2.11, "highest_NQR_line_MHz": 0.619}, "O8": {"Vzz_1e21_V_per_m2": 1.41, "asymmetry": 0.52, "Vzz_axis": "at 19° to its shortest bond (to Ta)", "isotope": "17O", "quadrupole_coupling_size_MHz": 0.874, "highest_NQR_line_MHz": 0.25}, "O9": {"Vzz_1e21_V_per_m2": 1.17, "asymmetry": 0.36, "Vzz_axis": "towards a neighbouring Ta", "isotope": "17O", "quadrupole_coupling_size_MHz": 0.724, "highest_NQR_line_MHz": 0.212}, "O10": {"Vzz_1e21_V_per_m2": -3.13, "asymmetry": 0.36, "Vzz_axis": "at 84° to its shortest bond (to Ta)", "isotope": "17O", "quadrupole_coupling_size_MHz": 1.94, "highest_NQR_line_MHz": 0.568}, "O11": {"Vzz_1e21_V_per_m2": -2.47, "asymmetry": 0.42, "Vzz_axis": "at 87° to its shortest bond (to Ta)", "isotope": "17O", "quadrupole_coupling_size_MHz": 1.53, "highest_NQR_line_MHz": 0.444}, "O12": {"Vzz_1e21_V_per_m2": 2.24, "asymmetry": 0.44, "Vzz_axis": "along c (towards a neighbouring Ta)", "isotope": "17O", "quadrupole_coupling_size_MHz": 1.39, "highest_NQR_line_MHz": 0.402}, "O13": {"Vzz_1e21_V_per_m2": 2.46, "asymmetry": 0.98, "isotope": "17O", "quadrupole_coupling_size_MHz": 1.53, "highest_NQR_line_MHz": 0.404}, "O14": {"Vzz_1e21_V_per_m2": -1.59, "asymmetry": 0.78, "Vzz_axis": "at 82° to its shortest bond (to Ta)", "isotope": "17O", "quadrupole_coupling_size_MHz": 0.985, "highest_NQR_line_MHz": 0.27}, "O15": {"Vzz_1e21_V_per_m2": 2.2, "asymmetry": 0.53, "Vzz_axis": "at 22° to its shortest bond (to Ta)", "isotope": "17O", "quadrupole_coupling_size_MHz": 1.36, "highest_NQR_line_MHz": 0.389}, "O16": {"Vzz_1e21_V_per_m2": 1.98, "asymmetry": 0.54, "Vzz_axis": "towards a neighbouring Ta", "isotope": "17O", "quadrupole_coupling_size_MHz": 1.23, "highest_NQR_line_MHz": 0.35}}}, "ground_state": {"method": "r²SCAN+U", "program": "our DFT code", "energy_above_hull_meV_per_atom": 25, "magnetic_order": "ferromagnetic", "kind_of_order_is_decided_in_this_method": false}, "notes_on_the_results": {"notes": ["By Löwdin's projections, O10's p orbital along the axis of Vzz holds 1.72 electrons, and the two across it 1.66 each on average; O4's p orbital along the axis of Vzz holds 1.70 electrons, and the two across it 1.65 each on average; O7's p orbital along the axis of Vzz holds 1.71 electrons, and the two across it 1.65 each on average. These counts move charge from anions to cations, so they compare only between sites with like neighbours, and to about 0.03 electron. In our tests an imbalance of under 0.2 electron followed the gradient poorly.", "Where the asymmetry is near 1, Vzz's sign and axis say little.", "The remaining notes are on the crystal's structure and ground state.", "The crystal's relaxation began in space group Imm2 with 45 atoms in the primitive cell, and didn't keep that symmetry.", "The magnetic order is undecided, since the lowest states are too close to rank with confidence. The spins lie 7.8 Å or more apart and hardly couple, so they would be paramagnetic at all but the lowest temperatures.", "The gap depends on the order: in r²SCAN+U and on the same k-points, another state, with opposed spins and no net moment, has a gap that is 0.08 eV wider.", "The electrons with a U may settle in several states, and this is the lowest that a search found in this cell."]}, "run_times": {"this_property": ["Our DFT code, r²SCAN+U single point with electric field gradients (45 atoms, 72 k-points, spin-polarised): 3.3 min on 16 vCPUs (AMD EPYC).", "Our DFT code, r²SCAN+U single point (45 atoms, 72 k-points, spin-polarised): 4.1 min on 16 vCPUs (AMD EPYC).", "Together these used 2.0 vCPU-hours."]}}